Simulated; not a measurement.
{"formula": "Ba3GeO", "space_group": "Pnma", "property": "Bader charges", "method": {"name": "r²SCAN+rVV10, with Bader's analysis of the density", "program": "our DFT code", "known_error": "In our tests on over 100 crystals, our DFT code's and VASP's mean charges of an element differed by 0.01 e in the median, and by about 0.3 e at most, in perchlorates, where our DFT code's match a calculation with all the electrons."}, "notes": ["A Bader charge is not an oxidation state: in a salt it's usually smaller, and in an alloy it also counts how the atoms share the space.", "Our own script averages the atoms' charges, and gives any maximum of the density on a bond between two like atoms of a non-metal or metalloid to those atoms."], "caution": "The crystal's structure or ground state is in some doubt; see the notes after the results.", "values": {"mean_charges_e": {"Ba": 1.21, "Ge": -2.14, "O": -1.48}, "mean_basin_volumes_Å3": {"Ba": 29.0, "Ge": 49.2, "O": 16.3}}, "structure": {"cell": {"a": 7.582, "b": 10.701, "c": 7.513}, "sites": [["Ba", "4c", 0.0147, 0.25, 0.0733], ["Ba", "8d", 0.2171, 0.0381, 0.7162], ["Ge", "4c", 0.4706, 0.25, 0.9903], ["O", "4a", 0, 0, 0]], "relaxed_in": "r²SCAN+rVV10", "starting_structure": "a calculated one from the Materials Project"}, "ground_state": {"method": "r²SCAN+rVV10", "program": "our DFT code", "energy_above_hull_meV_per_atom": 0, "magnetic_order": "none"}, "notes_on_the_results": {"notes": ["The remaining notes are on the crystal's structure and ground state.", "In r²SCAN+rVV10, a gap as narrow as this crystal's is often half the real one, or less."]}, "run_times": {"this_property": ["Our DFT code, r²SCAN+rVV10 single point with Bader charges (20 atoms, 72 k-points): 13 s on 16 vCPUs (AMD EPYC)."]}}